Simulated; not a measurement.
{"formula": "NdB3O6", "space_group": "C2/c", "property": "Seebeck coefficient against doping and temperature", "of": {"carriers": "electrons"}, "method": {"name": "Boltzmann equation at a constant relaxation time, on r²SCAN's bands with spin–orbit coupling", "program": "VASP 6.6.1 and BoltzTraP2 26.3.1", "known_error": "In our only tests with gaps over 1 eV in r²SCAN, on three oxides and TiCoSb, whose gaps reach 2.2 eV, it fell short of all 14 measured coefficients, typically by a third."}, "notes": ["The bands are VASP's, with its own PAW files, since our DFT code can't give spin–orbit coupling with the PAW files that we made to hold 4f in the core. So their gap without the coupling can differ from the ground state's.", "BoltzTraP2 interpolated the bands from 293 k-points that symmetry leaves distinct, and misses further points near the edges by about 1 meV.", "Each mass is that of one parabolic band with as many electrons and the same conductivity or Seebeck coefficient.", "The values without an axis are for grains of all orientations side by side. In so low a symmetry the axes are the conductivity's principal ones, which are found anew at each doping and temperature.", "While one sign of carrier conducts, the coefficient depends on how the relaxation time changes with energy, and not on its length. The second set of values has scattering in proportion to the density of states, which in doped crystals missed measurements by more, nearly always falling short, and sometimes had the wrong sign.", "Doping only moves the Fermi level in the static crystal's bands, which is crude at 10²¹ per cm³. Phonon drag and polarons are left out, and whether the crystal can be so doped or so heated isn't calculated.", "The remaining notes are on the crystal's structure and ground state.", "A real form can lie above another if it is made at high pressure or temperature. DFT can also misrank two forms, as r²SCAN puts rutile above anatase, and hcp Co above bcc.", "Nd is calculated as trivalent, with its 4f electrons held in the core, so their moment and levels are left out. Its PAW file is pslibrary's, regenerated with an added f projector that was set by agreement with VASP.", "The gap in r²SCAN is usually too narrow, but the 4f levels that are left out, above all Pr's and Tb's, can really lie inside a wide gap, and make the real one narrower still."], "caution": "Some of these results are doubtful; see the notes after them.", "values": {"net_doping_per_cm3": [1e+18, 1e+19, 1e+20, 1e+21], "seebeck_coefficient_microvolt_per_K": {"300 K": [-716, -518, -319, -125], "600 K": [-770, -571, -373, -174], "900 K": [-798, -600, -401, -202]}, "seebeck_coefficient_with_scattering_by_density_of_states_microvolt_per_K": {"300 K": [-702, -504, -306, -114], "600 K": [-761, -563, -365, -168], "900 K": [-791, -592, -394, -195]}, "seebeck_coefficient_by_axis_microvolt_per_K": {"best conducting": {"300 K": [-708, -509, -311, -114], "600 K": [-757, -558, -360, -160], "900 K": [-784, -586, -387, -187]}, "second": {"300 K": [-721, -522, -324, -131], "600 K": [-776, -578, -379, -180], "900 K": [-804, -605, -407, -207]}, "third": {"300 K": [-765, -567, -369, -174], "600 K": [-819, -620, -422, -218], "900 K": [-841, -642, -443, -240]}}, "conductivity_over_relaxation_time_1e18_per_ohm_m_s": {"300 K": [0.011, 0.11, 1.1, 11], "600 K": [0.01, 0.1, 1.0, 9.5], "900 K": [0.0089, 0.089, 0.88, 8.4]}, "conductivity_over_relaxation_time_by_axis_1e18_per_ohm_m_s": {"best conducting": {"300 K": [0.019, 0.19, 1.9, 17], "600 K": [0.015, 0.15, 1.5, 14], "900 K": [0.013, 0.13, 1.3, 12]}, "second": {"300 K": [0.013, 0.13, 1.3, 13], "600 K": [0.012, 0.12, 1.2, 12], "900 K": [0.011, 0.11, 1.1, 11]}, "third": {"300 K": [0.0019, 0.019, 0.19, 2.3], "600 K": [0.0025, 0.025, 0.25, 2.8], "900 K": [0.0028, 0.028, 0.28, 2.9]}}, "fermi_level_above_the_conduction_band_bottom_eV": {"300 K": [-0.16, -0.1, -0.04, 0.04], "600 K": [-0.36, -0.25, -0.12, 0.02], "900 K": [-0.58, -0.4, -0.22, -0.03]}, "conductivity_mass_in_electron_masses": {"300 K": [2.5, 2.5, 2.5, 2.6], "600 K": [2.8, 2.8, 2.8, 3.0], "900 K": [3.2, 3.2, 3.2, 3.4]}, "seebeck_mass_in_electron_masses": {"300 K": [5.6, 5.6, 5.5, 4.8], "600 K": [4.2, 4.2, 4.2, 3.8], "900 K": [3.5, 3.5, 3.5, 3.2]}, "highest_power_factor_over_relaxation_time_1e10_W_per_m_K2_s": {"300 K": 18, "600 K": 29, "900 K": 34}, "doping_at_that_power_factor_per_cm3": {"300 K": 6e+20, "600 K": 9e+20, "900 K": 1e+21}, "seebeck_coefficient_at_that_power_factor_microvolt_per_K": {"300 K": -172, "600 K": -184, "900 K": -202}, "gap_of_these_bands_eV": 6.23}, "structure": {"cell": {"a": 9.8, "b": 8.102, "c": 6.37, "beta": 126.56}, "sites": [["Nd", "4e", 0, 0.1984, 0.25], ["B", "4e", 0, 0.7791, 0.25], ["B", "8f", 0.2254, 0.433, 0.0839], ["O", "8f", 0.1022, 0.3123, 0.9926], ["O", "8f", 0.1056, 0.1118, 0.712], ["O", "8f", 0.2006, 0.4121, 0.5009]], "relaxed_in": "r²SCAN", "starting_structure": "a measured one from the Crystallography Open Database"}, "ground_state": {"method": "r²SCAN", "program": "our DFT code", "energy_above_hull_meV_per_atom": 11, "magnetic_order_without_4f_moments": "none"}, "notes_on_the_results": {"notes": ["The bands have a gap of 6.23 eV, against a gap of 6.24 eV without spin–orbit coupling. The 4f electrons of Nd are held in the core. That leaves out their moments, which would scatter the carriers, and their levels, which may lie in the gap and trap them.", "Within 0.3 eV of their bottom, the conduction bands have minima at the zone-boundary point k = (0.5, 0.5, 0) (one valley). Here k is in the reciprocal axes of the conventional cell. Valleys with a barrier of under 15 meV between them count as one.", "The highest power factor is sought among the dopings of 10¹⁷ to 10²¹ per cm³ that give the coefficient the carriers' own sign, and leave the Fermi level within 0.5 eV of the gap. At 900 K it is still rising at one of those limits.", "The remaining notes are on the crystal's structure and ground state.", "The crystal lies 11 meV per atom above another structure of this formula, one from the Materials Project in space group Pnma."]}, "run_times": {"this_property": ["VASP, r²SCAN single point (20 atoms, 3×3×3 k-mesh, light settings): 71 s on 4 vCPUs (AMD EPYC).", "VASP, r²SCAN single point (20 atoms, 96 k-points): 93 s on 16 vCPUs (Intel Xeon).", "VASP, r²SCAN single point with band energies (20 atoms, 48 k-points, bands at 144 k-points): 3.5 min on 16 vCPUs (AMD EPYC).", "VASP, r²SCAN+SOC single point with band energies, 2 runs (20 atoms, 48 k-points): 20 min (bands at 68 k-points) and 48 min (bands at 265 k-points) on 16 vCPUs (AMD EPYC).", "BoltzTraP2, band interpolation and Boltzmann transport (20 atoms, 14 bands, 293 irreducible k-points): 5 s on 4 vCPUs (AMD EPYC).", "BoltzTraP2, band interpolation and search for valleys (20 atoms, 14 bands, 293 irreducible k-points): 2 s on 4 vCPUs (AMD EPYC).", "Together these used 19 vCPU-hours."]}}